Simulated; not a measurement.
{"formula": "W4Mo", "space_group": "I4/m", "property": "electric field gradients and quadrupole couplings", "method": {"name": "r²SCAN", "program": "dft", "known_error": "In our tests on 74 crystals, 83 quadrupole couplings of various elements lay typically 10% from the measured ones, and within 25% four times in five, though small ones can be far off."}, "notes": ["Spin–orbit coupling is left out, which can move the gradients at and beside W. In our tests it moved some heavy elements' by next to nothing, and Bi's in Bi₂Se₃ by over half."], "caution": "Some of these results are doubtful; see the notes after them.", "structure": {"cell": {"a": 7.078, "c": 3.165}, "sites": [["W", "8h", 0.2002, 0.4003, 0], ["Mo", "2a", 0, 0, 0]], "relaxed_in": "r²SCAN", "starting_structure": "a calculated one from the Alexandria database"}, "values": {"sites": null}, "ground_state": {"method": "r²SCAN", "program": "dft", "energy_above_hull_meV_per_atom": 3, "magnetic_order": "none"}, "notes_on_the_results": {"notes": ["The gradients are for atoms at rest. Vzz is the tensor's principal value of largest size, in 10²¹ V/m², and η its asymmetry. C_Q is the size of eQVzz/h, for ⁹⁵Mo, which has spin 5/2 and Q = −22 mb (Stone, IAEA, INDC(NDS)-0833, 2021). None is given as a value, since a gradient at Mo didn't settle.", "The gradient at Mo didn't settle, since its Vzz of about −0.30 changes by 0.15 on a coarser mesh of k-points.", "Vzz at other sites: W −1.96.", "At another element's site that isn't called unsure, a coarser mesh of k-points may change the gradient by up to a quarter, or by 0.04 × 10²¹ V/m² where it is small."]}, "run_times": {"this_property": ["r²SCAN single point with electric field gradients (5 atoms, 5,184 k-points): 11 s on 16 vCPUs (AMD EPYC).", "r²SCAN single point with electric field gradients (5 atoms, 2,187 k-points): 16 s on 4 vCPUs (AMD EPYC).", "Together these used 4.0 vCPU-minutes."]}}